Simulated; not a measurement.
{"material": "amorphous SiO₂/largely crystalline HfO₂ with an oxide layer of 75% Ge and 25% Ta", "family": "dipole layers between amorphous silica and largely crystalline hafnia", "design": {"dopant": "Ta", "codopant": "Ge", "share": 75}, "added_cations_1e14_per_cm2": {"Ge": 5.44, "Ta": 1.81}, "method": "Learned potentials made this structure. NEP89 quenched the two films, and PET-MAD relaxed them, and then, with every mass set to 25 u, melted the middle of the stack at 5000 K, held it at 3200 K for 4.5 ps, cooled it to 1400 K in 9 ps and then to 100 K, and relaxed it. r²SCAN at 500 eV (PAW, Γ point, dipole correction) then relaxed it for up to 12 steps, towards 0.12 eV/Å. Atoms tagged 0 stayed where the potentials put them, and those tagged 2 moved as one body. The undoped stacks' and crystalline oxides' values were calculated beforehand in the DFT code, with the same PAW files. A threshold shift is the vacuum step of a blank, which is the same stack with a layer of HfO₂, less this stack's.", "check_against_measurements": "This method missed its check: for six elements, differences between mean shifts were 0.32 V off, where 0.25 was allowed and predicting no change gives 0.44. That supports a large change's direction, and not its size. The other quantities are unchecked. No measured shift was compared for Ge.", "limits": "There is no silicon channel, gate metal or fixed charge, and the layer was put at the interface by hand. The potentials have no explicit long-range electrostatics. PET-MAD's energies favour large dipoles more than r²SCAN's do, so it probably exaggerates differences between layers. The slab's free faces can set its gap. The melt's height is fixed by an assumed volume for each oxide, which the added thickness mostly repeats.", "note": "This is one small glass. Its step scatters from glass to glass by 0.6 to 1.2 V, depending on the layer, so only the mean of many is a prediction. A state's shares are as the DFT code divides it among the atoms, and another division would give other shares.", "zero_of_the_shifts": "The blank only adds HfO₂ to HfO₂, which should shift nothing, yet its vacuum step lies 0.26 ± 0.05 V from that of the stack with no layer, for an unknown cause. So the zero of these shifts is unsure by about that much, and those from the blank were mostly more negative than the measured ones. This layer's mean shift is negative from the blank and positive from the stack with no layer, so the calculation doesn't show which way it moves a threshold.", "threshold_shift_of_all_cells_V": {"mean": -0.209, "standard_error": 0.072, "cells": 126, "mean_from_the_stack_with_no_layer": 0.06}, "r2SCAN": {"vacuum_step_hafnia_less_silica_eV": -1.688, "slab_gap_eV": 3.651, "highest_filled_state_shares": {"O": 0.92, "Si": 0.0, "Hf": 0.07, "Ge": 0.01, "Ta": 0.0}, "lowest_empty_state_shares": {"O": 0.47, "Si": 0.0, "Hf": 0.16, "Ge": 0.18, "Ta": 0.19}, "threshold_shift_V": 0.08, "largest_force_left_eV_per_angstrom": 0.6, "dopants": {"Ge": {"effective_coordination_number": 3.94, "oxygen_bond_angstrom": 1.771, "share_of_its_oxygens_on_Si": 0.27, "share_of_its_oxygens_on_Hf": 0.64}, "Ta": {"effective_coordination_number": 4.2, "oxygen_bond_angstrom": 1.899, "share_of_its_oxygens_on_Si": 0.22, "share_of_its_oxygens_on_Hf": 0.78}}, "Si_O_Si_bridges": 42, "oxygens_on_one_Si": 12, "O_O_bonds": 0}, "structure_from_the_learned_potentials": {"cell_angstrom": [10.5, 10.5, 29.0], "elements": "O O O Si O Si O Si O O O Si Si O Si O Si O O Si O O O Si Si O O O Si Si O Si O Si O Si O Si O Si O O Si O Si O O O O Si O O O O O O O O O O Si O Si O Si O O O O O Si O Hf Hf O Hf O O O O O O Hf O Hf Hf O Hf O Hf O O O O O Hf Hf Hf O O Hf O Hf O O O O Hf Hf O O O Hf O O O Hf O O Hf O O O Hf O O O O O O Hf O Hf O O O Hf O O Hf O O Hf O O O Ge O Ta O O Ta Ge O Ge O O O Ge O Ge O O O O Ge O O O", "tags": "1110100110100011111010010000001110010101011001001011010100111100100011102221121221221211112211121112121211212121221211222122212121112122121212211111111111111111111111111", "positions_angstrom": [[2.376, 5.966, 9.8], [5.042, 3.008, 10.94], [4.68, 0.217, 9.708], [3.048, 6.274, 8.359], [5.434, 5.484, 9.594], [3.704, 4.766, 5.893], [3.866, 1.414, 7.404], [3.465, 10.247, 10.667], [10.442, 8.302, 12.194], [5.513, 8.206, 5.279], [8.067, 6.837, 11.311], [8.765, 9.824, 6.212], [5.03, 0.634, 8.221], [2.208, 0.648, 5.455], [2.318, 4.974, 11.087], [4.008, 9.182, 11.739], [5.577, 6.984, 8.91], [8.194, 9.342, 10.985], [8.518, 1.522, 9.736], [8.962, 6.721, 6.403], [1.22, 5.1, 12.233], [8.94, 5.704, 7.682], [10.147, 10.12, 5.367], [2.771, 2.819, 14.936], [7.987, 1.631, 8.198], [7.657, 6.452, 5.432], [0.04, 3.918, 8.84], [5.44, 9.821, 7.329], [5.764, 9.775, 5.722], [8.961, 4.293, 8.479], [2.966, 1.067, 11.477], [5.122, 9.622, 12.848], [0.952, 1.388, 9.16], [3.611, 1.467, 5.804], [2.461, 5.691, 5.29], [7.164, 8.158, 11.236], [8.666, 0.412, 7.401], [9.147, 1.653, 11.221], [1.766, 6.825, 7.537], [1.026, 10.264, 9.004], [6.324, 6.992, 7.476], [8.194, 4.539, 9.899], [5.183, 4.643, 10.998], [6.371, 1.542, 8.271], [6.106, 6.777, 5.871], [9.965, 0.387, 11.825], [8.414, 3.063, 7.549], [5.112, 5.533, 5.468], [2.322, 9.664, 9.743], [1.471, 6.856, 5.928], [6.209, 8.016, 9.949], [10.34, 9.424, 9.693], [4.819, 0.511, 5.127], [3.828, 5.144, 11.703], [8.879, 8.308, 6.808], [6.487, 4.917, 11.895], [3.632, 4.993, 7.514], [3.628, 3.132, 5.481], [3.596, 2.929, 13.486], [10.305, 2.764, 11.143], [9.786, 9.405, 11.208], [6.36, 8.605, 12.574], [1.202, 9.896, 5.874], [1.726, 8.403, 5.394], [7.999, 5.226, 11.382], [1.096, 9.805, 7.478], [4.09, 7.516, 8.557], [7.354, 10.024, 5.395], [7.96, 1.98, 12.283], [2.169, 3.5, 10.352], [0.78, 2.869, 9.845], [10.402, 6.494, 5.661], [4.245, 9.444, 23.439], [9.502, 9.439, 23.451], [5.392, 0.691, 23.873], [6.238, 7.721, 18.32], [9.285, 3.43, 19.477], [0.466, 2.439, 22.055], [4.787, 9.022, 18.847], [5.718, 5.943, 22.054], [5.388, 4.194, 23.868], [5.04, 6.199, 18.926], [4.241, 5.941, 23.438], [8.248, 2.439, 21.868], [5.612, 0.557, 18.303], [1.583, 0.691, 22.337], [10.294, 6.804, 16.96], [3.12, 9.927, 15.483], [4.15, 0.916, 19.643], [2.392, 6.229, 15.822], [0.469, 9.441, 22.056], [8.243, 5.943, 21.868], [10.016, 0.698, 16.596], [7.087, 4.396, 20.235], [4.123, 5.734, 14.959], [1.578, 7.69, 22.333], [5.987, 4.324, 18.476], [2.716, 2.432, 19.698], [7.167, 9.759, 17.973], [2.952, 0.696, 23.812], [10.458, 4.774, 13.824], [0.145, 7.686, 23.866], [3.109, 5.701, 19.597], [5.388, 7.692, 23.87], [7.686, 0.724, 15.163], [9.996, 8.276, 20.215], [8.206, 0.692, 23.83], [0.49, 7.555, 18.663], [4.242, 2.441, 23.441], [2.201, 5.999, 17.887], [2.991, 5.938, 21.85], [4.48, 0.342, 16.816], [1.579, 4.189, 22.334], [2.997, 9.452, 21.851], [4.153, 3.798, 19.103], [5.723, 9.444, 22.06], [8.516, 9.43, 19.761], [9.426, 8.714, 14.809], [2.948, 4.192, 23.807], [9.5, 2.437, 23.451], [0.463, 5.938, 22.051], [2.245, 7.641, 20.028], [8.203, 7.692, 23.824], [6.833, 4.192, 22.35], [0.145, 4.188, 23.869], [10.253, 5.876, 19.495], [2.995, 2.439, 21.85], [7.109, 0.686, 20.264], [2.949, 7.693, 23.802], [1.68, 0.635, 20.237], [3.052, 9.59, 19.738], [1.89, 4.201, 20.242], [9.497, 5.937, 23.45], [1.514, 2.08, 18.119], [8.202, 4.19, 23.824], [8.252, 9.449, 21.868], [8.587, 9.713, 16.228], [0.149, 0.688, 23.871], [6.794, 2.374, 18.463], [6.837, 0.692, 22.354], [1.705, 9.597, 18.176], [5.722, 2.441, 22.06], [6.832, 7.692, 22.351], [1.664, 4.062, 14.97], [6.131, 4.878, 16.621], [2.343, 1.318, 15.23], [8.675, 6.309, 16.56], [6.357, 3.432, 14.392], [7.849, 2.286, 14.127], [4.603, 9.446, 14.336], [8.897, 5.38, 15.162], [0.421, 0.579, 18.173], [5.134, 4.354, 15.292], [3.964, 3.247, 16.013], [4.272, 2.009, 12.162], [5.434, 0.745, 12.654], [9.449, 0.86, 19.453], [2.874, 8.043, 16.198], [0.382, 8.323, 13.902], [7.542, 7.7, 16.631], [8.146, 2.137, 19.826], [1.615, 9.442, 14.23], [0.894, 6.666, 14.413], [9.668, 9.171, 17.983], [9.504, 2.934, 14.425], [8.752, 5.117, 19.746], [7.857, 5.698, 18.217], [7.136, 7.894, 20.037], [9.017, 4.753, 12.488]]}, "structure_after_r2SCAN": {"cell_angstrom": [10.5, 10.5, 29.0], "elements": "O O O Si O Si O Si O O O Si Si O Si O Si O O Si O O O Si Si O O O Si Si O Si O Si O Si O Si O Si O O Si O Si O O O O Si O O O O O O O O O O Si O Si O Si O O O O O Si O Hf Hf O Hf O O O O O O Hf O Hf Hf O Hf O Hf O O O O O Hf Hf Hf O O Hf O Hf O O O O Hf Hf O O O Hf O O O Hf O O Hf O O O Hf O O O O O O Hf O Hf O O O Hf O O Hf O O Hf O O O Ge O Ta O O Ta Ge O Ge O O O Ge O Ge O O O O Ge O O O", "tags": "1110100110100011111010010000001110010101011001001011010100111100100011102221121221221211112211121112121211212121221211222122212121112122121212211111111111111111111111111", "positions_angstrom": [[2.386, 5.998, 9.795], [5.099, 2.988, 11.036], [4.687, 0.186, 9.705], [3.048, 6.274, 8.359], [5.385, 5.439, 9.57], [3.704, 4.766, 5.893], [3.866, 1.414, 7.404], [3.479, 10.228, 10.679], [10.765, 8.446, 12.045], [5.513, 8.206, 5.279], [8.221, 6.805, 11.385], [8.765, 9.824, 6.212], [5.03, 0.634, 8.221], [2.208, 0.648, 5.455], [2.344, 4.975, 11.026], [4.014, 9.15, 11.753], [5.576, 6.954, 8.907], [8.273, 9.294, 11.056], [8.527, 1.536, 9.737], [8.962, 6.721, 6.403], [1.176, 5.171, 12.088], [8.94, 5.704, 7.682], [10.147, 10.12, 5.367], [2.946, 3.066, 15.045], [7.987, 1.631, 8.198], [7.657, 6.452, 5.432], [0.04, 3.918, 8.84], [5.44, 9.821, 7.329], [5.764, 9.775, 5.722], [8.961, 4.293, 8.479], [2.998, 1.067, 11.469], [5.153, 9.518, 12.872], [1.004, 1.414, 9.116], [3.611, 1.467, 5.804], [2.461, 5.691, 5.29], [7.254, 8.093, 11.252], [8.666, 0.412, 7.401], [9.191, 1.683, 11.199], [1.766, 6.825, 7.537], [1.048, 10.29, 8.986], [6.324, 6.992, 7.476], [8.215, 4.532, 9.92], [5.179, 4.629, 10.996], [6.371, 1.542, 8.271], [6.106, 6.777, 5.871], [10.008, 0.424, 11.803], [8.414, 3.063, 7.549], [5.112, 5.533, 5.468], [2.299, 9.666, 9.784], [1.471, 6.856, 5.928], [6.308, 7.908, 9.96], [10.291, 9.52, 9.614], [4.819, 0.511, 5.127], [3.816, 5.106, 11.717], [8.879, 8.308, 6.808], [6.472, 5.015, 11.86], [3.632, 4.993, 7.514], [3.628, 3.132, 5.481], [3.563, 2.786, 13.555], [10.36, 2.781, 11.118], [9.865, 9.452, 11.161], [6.392, 8.524, 12.548], [1.202, 9.896, 5.874], [1.726, 8.403, 5.394], [8.017, 5.203, 11.404], [1.096, 9.805, 7.478], [4.09, 7.516, 8.557], [7.354, 10.024, 5.395], [8.05, 2.03, 12.3], [2.213, 3.506, 10.302], [0.816, 2.877, 9.809], [10.402, 6.494, 5.661], [5.158, 10.099, 23.188], [10.415, 10.094, 23.2], [6.304, 1.346, 23.622], [7.031, 8.346, 18.177], [10.062, 4.087, 19.154], [1.378, 3.094, 21.804], [5.588, 9.699, 18.601], [6.63, 6.598, 21.803], [6.301, 4.848, 23.618], [5.821, 6.841, 18.714], [5.154, 6.595, 23.188], [9.16, 3.094, 21.618], [6.28, 1.092, 17.749], [2.496, 1.346, 22.086], [10.963, 7.042, 16.673], [3.399, 10.107, 15.53], [4.887, 1.605, 19.09], [2.542, 6.456, 15.715], [1.381, 10.095, 21.805], [9.156, 6.597, 21.617], [10.438, 1.325, 16.191], [7.886, 5.062, 19.997], [4.291, 6.038, 14.856], [2.49, 8.344, 22.082], [6.73, 4.895, 18.282], [3.437, 3.089, 19.433], [7.942, 10.366, 17.74], [3.864, 1.35, 23.561], [10.594, 4.997, 13.729], [1.058, 8.34, 23.616], [3.907, 6.331, 19.368], [6.3, 8.346, 23.619], [7.956, 1.254, 15.117], [11.095, 9.183, 19.776], [9.119, 1.346, 23.579], [1.333, 8.158, 18.216], [5.155, 3.095, 23.19], [2.824, 6.337, 17.745], [3.903, 6.592, 21.599], [5.103, 0.65, 16.35], [2.492, 4.844, 22.083], [3.909, 10.106, 21.601], [4.917, 4.439, 18.91], [6.636, 10.098, 21.809], [9.45, 10.099, 19.456], [9.886, 9.102, 14.589], [3.861, 4.847, 23.557], [10.412, 3.091, 23.2], [1.376, 6.593, 21.8], [3.103, 8.292, 19.637], [9.115, 8.346, 23.574], [7.746, 4.846, 22.1], [1.057, 4.842, 23.618], [10.879, 6.715, 19.26], [3.908, 3.093, 21.6], [8.051, 1.315, 20.015], [3.861, 8.348, 23.551], [2.56, 1.294, 20.018], [3.814, 10.275, 19.453], [2.675, 4.855, 20.034], [10.41, 6.592, 23.199], [2.068, 2.908, 17.954], [9.114, 4.845, 23.574], [9.164, 10.103, 21.618], [9.171, 10.269, 15.97], [1.062, 1.343, 23.621], [7.564, 2.97, 18.136], [7.75, 1.347, 22.103], [2.566, 10.405, 17.776], [6.635, 3.096, 21.81], [7.745, 8.347, 22.1], [1.867, 4.342, 14.983], [6.498, 5.293, 16.403], [2.467, 1.629, 15.711], [9.269, 6.871, 16.308], [6.462, 3.713, 14.278], [8.107, 2.767, 14.031], [4.731, 9.236, 14.383], [9.21, 5.935, 14.896], [1.224, 1.324, 17.499], [5.371, 4.728, 15.23], [4.22, 3.588, 15.959], [4.31, 1.946, 12.211], [5.417, 0.658, 12.722], [10.286, 1.507, 18.908], [2.747, 8.393, 16.327], [0.821, 8.635, 13.709], [8.167, 8.262, 16.428], [8.98, 2.718, 19.386], [2.029, 9.821, 14.053], [1.299, 6.964, 14.145], [10.459, 9.671, 17.503], [9.818, 3.252, 14.484], [9.504, 5.752, 19.447], [8.523, 6.222, 17.897], [8.089, 8.521, 19.788], [8.907, 4.588, 12.59]]}, "run_times": ["melt and quench of 2 cells with the learned potential PET-MAD, 64 runs (169 atoms): 2,138 to 6,758 s each on 4 vCPUs (AMD EPYC, Intel Xeon).", "r²SCAN relaxation, 127 runs (169 atoms): 109 to 902 s each on 16 vCPUs (AMD EPYC, Intel Xeon).", "HSE06 single point, 4 runs (169 atoms): 449 to 876 s each on 16 vCPUs (AMD EPYC, Intel Xeon)."]}